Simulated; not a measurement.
{"formula": "BaScSb", "space_group": "I4/mmm", "property": "electric field gradients and quadrupole couplings", "method": {"name": "r²SCAN+rVV10", "program": "dft", "known_error": "In our tests on 74 crystals, none a known magnet or with a U, 83 quadrupole couplings lay typically 10% from the measured ones, but small ones can be far off, and in four salts with nearly degenerate d orbitals Fe's Mössbauer splittings were mostly 1.6 to 3 times too large."}, "notes": ["The gradients are for atoms at rest. Vzz is the tensor's principal value of largest size. A coupling is the size of eQVzz/h, for the isotope's tabulated quadrupole moment Q (Stone, IAEA, INDC(NDS)-0833, 2021).", "Spin–orbit coupling is left out, which can move the gradients at and beside Sb. In our tests it moved some heavy elements' by next to nothing, and Bi's in Bi₂Se₃ by over half.", "The gradients are those of the magnetic state, whose order, uneven filling of the orbitals or slight distortion can give a site a gradient or an asymmetry that the structure's symmetry forbids. Where it makes a site's atoms differ, the largest is given. An NQR line leaves out the hyperfine field of that order, which would split it.", "The remaining notes are on the crystal's structure and ground state.", "r²SCAN+rVV10 can give a metal moments that are too large, or that the real one lacks, and can choose the wrong order."], "caution": "Some of these results are doubtful; see the notes after them.", "values": {"sites": {"Ba": {"Vzz_1e21_V_per_m2": -0.13, "asymmetry": 0.0, "isotope": "137Ba", "quadrupole_coupling_size_MHz": 0.732, "highest_NQR_line_MHz": 0.366}, "Sc": {"Vzz_1e21_V_per_m2": 2.7, "asymmetry": 0.54, "isotope": "45Sc", "quadrupole_coupling_size_MHz": 14.4, "highest_NQR_line_MHz": 2.99}, "Sb": {"Vzz_1e21_V_per_m2": -0.09, "asymmetry": 0.0, "Vzz_axis": "along c", "isotope": "121Sb", "quadrupole_coupling_size_MHz": 1.24, "highest_NQR_line_MHz": 0.373}}}, "structure": {"cell": {"a": 4.721, "c": 17.571}, "sites": [["Ba", "4e", 0, 0, 0.1748], ["Sc", "4c", 0, 0.5, 0], ["Sb", "4e", 0, 0, 0.387]], "relaxed_in": "r²SCAN+rVV10", "starting_structure": "a calculated one from the Alexandria database"}, "ground_state": {"method": "r²SCAN+rVV10", "program": "dft", "energy_above_hull_meV_per_atom": 52, "magnetic_order": "ferromagnetic"}, "notes_on_the_results": {"notes": ["At Sb, a coarser mesh of k-points changes the gradient by 7%.", "By Löwdin's projections, Sb's p orbital along the axis of Vzz holds 1.36 electrons, and the two across it 1.33 each on average. These counts move charge from anions to cations, so they compare only between sites with like neighbours, and to about 0.03 electron. In our tests an imbalance of under 0.2 electron followed the gradient poorly.", "At Ba and Sc, a coarser mesh of k-points may change the gradient by up to a quarter, or by 0.04 × 10²¹ V/m² where it is small."]}, "run_times": {"this_property": ["r²SCAN+rVV10 single point with electric field gradients, 2 runs (6 atoms, spin-polarised): 41 s (1,125 k-points) and 1.8 min (2,304 k-points) on 16 vCPUs (Intel Xeon).", "r²SCAN+rVV10 single point (6 atoms, 512 k-points, spin-polarised): 42 s on 16 vCPUs (Intel Xeon).", "Together these used 50 vCPU-minutes."]}}